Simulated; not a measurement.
{"material": "amorphous SiO₂/largely crystalline HfO₂ with an oxide layer of 75% Nb and 25% Dy", "family": "dipole layers between amorphous silica and largely crystalline hafnia", "design": {"dopant": "Dy", "codopant": "Nb", "share": 75}, "added_cations_1e14_per_cm2": {"Dy": 1.81, "Nb": 5.44}, "method": "Learned potentials made this structure. NEP89 quenched the two films, and PET-MAD relaxed them, and then, with every mass set to 25 u, melted the middle of the stack at 5000 K, held it at 3200 K for 4.5 ps, cooled it to 1400 K in 9 ps and then to 100 K, and relaxed it. r²SCAN in our DFT code at 500 eV (PAW, Γ point, dipole correction) then relaxed it for up to 12 steps, towards 0.12 eV/Å. Atoms tagged 0 stayed where the potentials put them, and those tagged 2 moved as one body. The undoped stacks' and crystalline oxides' values were calculated beforehand in our DFT code, with the same PAW files. A threshold shift is the vacuum step of a blank, which is the same stack with a layer of HfO₂, less this stack's. The learned potential is poor for open 4f shells, so it melted Y in place of Dy, and only the DFT relaxation tells the two apart. There Dy is trivalent, with its 4f electrons held in the core, so their levels are left out of the gap.", "check_against_measurements": "This method missed its check: for six elements, differences between mean shifts were 0.32 V off, where 0.25 was allowed and predicting no change gives 0.44. That supports a large change's direction, and not its size. The other quantities are unchecked. Measured with Dy alone, in other stacks: about −0.25 V from a 1 nm cap, of which an unknown share reached the interface (Van Elshocht et al., Journal of Vacuum Science and Technology B 27, 209, 2009). No measured shift was compared for Nb.", "limits": "There is no silicon channel, gate metal or fixed charge, and the layer was put at the interface by hand. The potentials have no explicit long-range electrostatics. PET-MAD's energies favour large dipoles more than r²SCAN's do, so it probably exaggerates differences between layers. The slab's free faces can set its gap. The melt's height is fixed by an assumed volume for each oxide, which the added thickness mostly repeats.", "note": "This is one small glass. Its step scatters from glass to glass by 0.6 to 1.2 V, depending on the layer, so only the mean of many is a prediction. A state's shares are as our DFT code divides it among the atoms, and another division would give other shares.", "caution": "Some of these results are doubtful; see the notes after them.", "zero_of_the_shifts": "The blank only adds HfO₂ to HfO₂, which should shift nothing, yet its vacuum step lies 0.26 ± 0.05 V from that of the stack with no layer, for an unknown cause. So the zero of these shifts is unsure by about that much, and those from the blank were mostly more negative than the measured ones. This layer's mean shift is negative from the blank and positive from the stack with no layer, so the calculation doesn't show which way it moves a threshold.", "threshold_shift_of_all_cells_V": {"mean": -0.151, "standard_error": 0.07, "cells": 128, "mean_from_the_stack_with_no_layer": 0.113}, "r2SCAN": {"vacuum_step_hafnia_less_silica_eV": -2.071, "slab_gap_eV": 3.387, "highest_filled_state_shares": {"O": 0.94, "Si": 0.0, "Hf": 0.05, "Nb": 0.01, "Dy": 0.0}, "lowest_empty_state_shares": {"O": 0.31, "Si": 0.0, "Hf": 0.05, "Nb": 0.63, "Dy": 0.0}, "threshold_shift_V": 0.776, "largest_force_left_eV_per_angstrom": 0.414, "dopants": {"Dy": {"effective_coordination_number": 5.13, "oxygen_bond_angstrom": 2.241, "share_of_its_oxygens_on_Si": 0.55, "share_of_its_oxygens_on_Hf": 0.36}, "Nb": {"effective_coordination_number": 4.63, "oxygen_bond_angstrom": 1.926, "share_of_its_oxygens_on_Si": 0.22, "share_of_its_oxygens_on_Hf": 0.67}}, "Si_O_Si_bridges": 42, "oxygens_on_one_Si": 12, "O_O_bonds": 0}, "structure_from_the_learned_potentials": {"cell_angstrom": [10.5, 10.5, 30.0], "elements": "O O Si O O O O Si O O O Si O O O Si O Si Si O O O O O O O Si O Si Si O O O Si O O Si O Si O Si O O O O Si O O Si O Si O O O O Si O O Si O O Si Si O O Si Si O Si Si O O O O Hf O O O O O O O O O Hf Hf O Hf Hf O O Hf O Hf O O O Hf O Hf Hf O O O O O O Hf Hf O O O Hf Hf O O Hf O Hf O O Hf O O O Hf O O O O Hf Hf O Hf O O O Hf O O O O Hf Hf O O O O O Nb O O Nb Dy O O Nb Nb O O O O Dy Nb O O Nb O O O", "tags": "10001001100001100100101100100110101011111001100111110011100001001111001122121112221222121112211211212121222122111212121122221221111222112111212111111111111111111111111111", "positions_angstrom": [[6.574, 9.123, 10.044], [10.329, 9.98, 5.65], [3.38, 1.358, 6.353], [6.757, 5.049, 8.547], [1.074, 9.232, 9.842], [6.169, 8.656, 5.85], [4.841, 9.188, 8.032], [6.533, 9.023, 13.052], [6.986, 5.281, 13.543], [3.032, 5.545, 5.425], [8.821, 7.913, 5.726], [7.364, 7.682, 6.393], [7.902, 3.769, 6.578], [8.244, 7.064, 10.463], [3.258, 1.898, 10.59], [0.332, 0.782, 6.468], [10.494, 8.426, 7.758], [4.238, 2.056, 9.33], [10.331, 9.633, 8.848], [9.469, 2.91, 8.574], [9.492, 3.937, 11.047], [4.723, 3.605, 9.174], [4.731, 6.368, 10.172], [5.409, 0.929, 9.543], [10.488, 4.592, 6.87], [1.016, 7.548, 5.459], [10.361, 3.321, 9.875], [3.54, 8.05, 6.087], [9.413, 3.357, 7.014], [4.298, 7.733, 11.103], [1.892, 10.483, 11.891], [0.295, 0.471, 8.072], [0.65, 1.98, 10.407], [10.304, 8.426, 6.128], [5.48, 8.005, 12.238], [1.853, 0.997, 6.033], [1.535, 8.964, 11.359], [8.148, 9.126, 12.702], [5.874, 1.436, 13.996], [0.624, 1.849, 15.221], [3.909, 1.224, 16.251], [9.912, 2.078, 6.146], [6.963, 6.157, 6.09], [6.296, 4.586, 11.198], [0.9, 4.503, 9.341], [3.625, 4.202, 6.191], [1.872, 6.428, 7.59], [2.718, 7.778, 11.69], [7.852, 8.281, 9.514], [4.105, 9.17, 10.36], [5.58, 4.941, 9.741], [3.946, 8.206, 15.398], [3.558, 1.579, 7.96], [3.666, 2.724, 5.502], [6.029, 2.788, 13.085], [5.264, 9.816, 9.444], [5.897, 0.026, 13.139], [4.324, 0.111, 5.886], [2.386, 6.914, 6.107], [5.187, 4.408, 6.559], [7.48, 7.823, 7.993], [9.615, 8.574, 13.278], [4.714, 9.126, 6.431], [2.556, 3.998, 7.415], [9.275, 7.016, 13.755], [1.888, 1.535, 11.361], [5.776, 4.37, 12.782], [4.447, 1.677, 14.766], [6.7, 4.818, 6.936], [1.29, 4.928, 7.826], [1.822, 2.517, 12.652], [8.908, 9.542, 9.523], [6.336, 5.708, 24.511], [1.086, 8.462, 22.75], [10.277, 5.819, 15.304], [1.078, 5.735, 22.559], [6.178, 8.316, 17.178], [4.803, 2.393, 19.611], [2.65, 1.756, 20.54], [4.59, 8.464, 22.738], [4.589, 0.489, 22.553], [6.336, 0.458, 24.506], [4.577, 7.762, 19.086], [2.834, 5.71, 24.504], [9.839, 9.582, 23.048], [8.084, 1.745, 24.143], [2.885, 9.713, 20.974], [8.085, 6.994, 24.14], [1.234, 5.688, 20.479], [2.865, 4.484, 20.904], [8.378, 4.084, 18.985], [4.586, 1.747, 24.137], [4.585, 3.213, 22.748], [4.721, 6.005, 20.376], [6.532, 5.894, 18.854], [9.836, 8.147, 24.575], [2.86, 10.469, 16.14], [8.076, 0.562, 20.366], [6.334, 8.15, 24.562], [4.419, 0.609, 20.403], [4.586, 6.999, 24.132], [6.496, 3.15, 16.906], [6.334, 2.899, 24.572], [6.308, 4.412, 20.891], [1.082, 3.21, 22.747], [9.833, 5.705, 24.511], [8.092, 8.459, 22.75], [6.165, 3.76, 18.851], [9.831, 4.329, 23.04], [9.833, 2.897, 24.568], [8.638, 7.303, 19.495], [5.388, 5.816, 15.781], [6.701, 8.086, 19.175], [2.832, 4.33, 23.04], [9.885, 4.924, 20.943], [2.839, 8.149, 24.561], [0.846, 0.893, 20.373], [9.839, 0.457, 24.519], [8.004, 5.631, 20.43], [3.92, 10.07, 18.761], [2.833, 2.898, 24.567], [2.839, 9.582, 23.036], [8.092, 0.483, 22.562], [4.587, 5.734, 22.555], [9.773, 9.854, 20.846], [1.084, 1.746, 24.139], [2.84, 0.458, 24.504], [10.292, 8.699, 17.007], [1.009, 2.104, 18.624], [7.052, 1.675, 18.972], [2.892, 3.175, 19.033], [6.336, 4.33, 23.042], [8.082, 3.206, 22.748], [1.083, 6.996, 24.139], [4.314, 4.71, 18.784], [8.415, 6.217, 16.155], [8.083, 5.733, 22.558], [9.935, 8.769, 18.918], [9.048, 1.911, 17.23], [2.587, 8.229, 17.516], [1.081, 0.487, 22.558], [3.449, 2.423, 17.194], [6.342, 9.582, 23.037], [1.278, 9.048, 15.832], [6.612, 8.23, 14.484], [10.192, 4.358, 16.754], [6.387, 7.126, 20.948], [2.92, 7.003, 20.689], [0.868, 7.435, 19.506], [0.935, 3.184, 14.184], [1.16, 9.912, 19.069], [1.829, 4.592, 15.07], [7.255, 1.518, 16.974], [8.655, 5.594, 11.952], [0.189, 8.376, 12.065], [5.289, 0.378, 16.788], [4.431, 8.979, 17.002], [10.035, 3.333, 18.268], [9.589, 1.899, 20.215], [1.325, 7.138, 15.178], [9.952, 4.435, 13.874], [8.074, 9.728, 18.795], [3.409, 6.111, 14.77], [6.916, 6.493, 15.14], [10.421, 9.428, 14.382], [7.121, 1.292, 15.047], [2.658, 8.497, 19.455], [6.247, 10.0, 20.752], [1.183, 4.509, 18.872], [4.38, 5.032, 13.141]]}, "structure_after_r2SCAN": {"cell_angstrom": [10.5, 10.5, 30.0], "elements": "O O Si O O O O Si O O O Si O O O Si O Si Si O O O O O O O Si O Si Si O O O Si O O Si O Si O Si O O O O Si O O Si O Si O O O O Si O O Si O O Si Si O O Si Si O Si Si O O O O Hf O O O O O O O O O Hf Hf O Hf Hf O O Hf O Hf O O O Hf O Hf Hf O O O O O O Hf Hf O O O Hf Hf O O Hf O Hf O O Hf O O O Hf O O O O Hf Hf O Hf O O O Hf O O O O Hf Hf O O O O O Nb O O Nb Dy O O Nb Nb O O O O Dy Nb O O Nb O O O", "tags": "10001001100001100100101100100110101011111001100111110011100001001111001122121112221222121112211211212121222122111212121122221221111222112111212111111111111111111111111111", "positions_angstrom": [[6.544, 9.096, 10.042], [10.329, 9.98, 5.65], [3.38, 1.358, 6.353], [6.757, 5.049, 8.547], [1.064, 9.236, 9.831], [6.169, 8.656, 5.85], [4.841, 9.188, 8.032], [6.353, 8.92, 12.856], [6.603, 5.254, 13.517], [3.032, 5.545, 5.425], [8.821, 7.913, 5.726], [7.364, 7.682, 6.393], [7.902, 3.769, 6.578], [8.206, 7.031, 10.453], [3.257, 1.919, 10.621], [0.332, 0.782, 6.468], [10.494, 8.426, 7.758], [4.224, 2.056, 9.338], [10.331, 9.633, 8.848], [9.469, 2.91, 8.574], [9.524, 3.897, 11.085], [4.723, 3.605, 9.174], [4.628, 6.338, 10.032], [5.39, 0.923, 9.554], [10.488, 4.592, 6.87], [1.016, 7.548, 5.459], [10.37, 3.316, 9.871], [3.54, 8.05, 6.087], [9.413, 3.357, 7.014], [4.177, 7.677, 10.977], [1.874, 10.483, 11.879], [0.295, 0.471, 8.072], [0.656, 1.952, 10.345], [10.304, 8.426, 6.128], [5.362, 7.813, 12.105], [1.853, 0.997, 6.033], [1.474, 8.973, 11.352], [7.948, 9.09, 12.485], [5.557, 1.258, 13.677], [0.127, 1.854, 14.999], [3.528, 0.866, 15.874], [9.912, 2.078, 6.146], [6.963, 6.157, 6.09], [6.241, 4.586, 11.144], [0.904, 4.5, 9.34], [3.625, 4.202, 6.191], [1.872, 6.428, 7.59], [2.618, 7.733, 11.606], [7.838, 8.267, 9.518], [4.052, 9.162, 10.325], [5.537, 4.948, 9.684], [3.757, 7.94, 14.984], [3.558, 1.579, 7.96], [3.666, 2.724, 5.502], [5.755, 2.694, 12.924], [5.243, 9.811, 9.448], [5.641, -0.105, 12.773], [4.324, 0.111, 5.886], [2.386, 6.914, 6.107], [5.187, 4.408, 6.559], [7.48, 7.823, 7.993], [9.367, 8.543, 13.115], [4.714, 9.126, 6.431], [2.556, 3.998, 7.415], [9.052, 6.987, 13.567], [1.86, 1.541, 11.352], [5.54, 4.301, 12.666], [4.107, 1.359, 14.432], [6.7, 4.818, 6.936], [1.29, 4.928, 7.826], [1.654, 2.505, 12.642], [8.904, 9.52, 9.523], [5.79, 5.26, 24.091], [0.539, 8.014, 22.33], [9.865, 5.866, 15.18], [0.531, 5.286, 22.139], [5.782, 7.852, 16.861], [4.277, 1.974, 19.228], [2.129, 1.326, 20.152], [4.043, 8.015, 22.319], [4.042, 0.04, 22.134], [5.79, 0.01, 24.086], [4.078, 7.392, 18.704], [2.287, 5.261, 24.085], [9.292, 9.134, 22.628], [7.538, 1.296, 23.724], [2.227, 9.318, 20.523], [7.538, 6.545, 23.721], [0.725, 5.289, 20.078], [2.331, 4.065, 20.508], [7.825, 3.692, 18.604], [4.039, 1.298, 23.717], [4.038, 2.764, 22.328], [4.207, 5.571, 19.974], [5.98, 5.478, 18.508], [9.289, 7.698, 24.156], [2.486, 10.105, 15.75], [7.612, 0.16, 19.969], [5.787, 7.701, 24.143], [3.881, 0.216, 20.001], [4.039, 6.55, 23.712], [6.012, 2.683, 16.561], [5.787, 2.451, 24.152], [5.774, 3.982, 20.502], [0.535, 2.761, 22.328], [9.286, 5.256, 24.091], [7.545, 8.01, 22.33], [5.639, 3.347, 18.445], [9.284, 3.88, 22.621], [9.286, 2.449, 24.148], [8.084, 6.932, 19.15], [4.819, 5.53, 15.545], [6.175, 7.77, 18.912], [2.286, 3.882, 22.621], [9.368, 4.504, 20.491], [2.293, 7.7, 24.142], [0.356, 0.415, 19.898], [9.293, 0.008, 24.1], [7.467, 5.216, 20.024], [3.382, 9.686, 18.378], [2.287, 2.45, 24.148], [2.292, 9.133, 22.617], [7.545, 0.035, 22.143], [4.04, 5.285, 22.135], [9.288, 9.383, 20.392], [0.538, 1.297, 23.72], [2.294, 0.009, 24.085], [9.851, 7.776, 16.582], [0.498, 1.741, 18.27], [6.559, 1.302, 18.675], [2.367, 2.765, 18.644], [5.789, 3.882, 22.622], [7.536, 2.757, 22.328], [0.536, 6.547, 23.72], [3.788, 4.3, 18.401], [7.888, 5.952, 15.921], [7.537, 5.285, 22.139], [9.398, 8.287, 18.439], [8.606, 1.544, 16.945], [2.194, 7.803, 17.079], [0.535, 0.038, 22.139], [2.99, 2.019, 16.829], [5.796, 9.133, 22.617], [0.839, 8.795, 15.62], [6.443, 8.207, 14.318], [9.652, 4.165, 16.503], [5.855, 6.698, 20.596], [2.42, 6.596, 20.273], [0.369, 7.061, 19.136], [0.466, 3.18, 13.965], [0.585, 9.498, 18.415], [1.365, 4.529, 14.937], [6.838, 1.076, 16.663], [8.384, 5.462, 11.923], [0.114, 8.456, 12.069], [4.874, -0.012, 16.461], [4.021, 8.604, 16.631], [9.53, 3.042, 17.898], [9.124, 1.459, 19.929], [1.036, 7.089, 14.709], [9.483, 4.453, 13.765], [7.618, 9.388, 18.315], [2.995, 5.888, 14.363], [6.332, 6.469, 15.143], [9.951, 9.412, 14.358], [6.767, 1.013, 14.752], [2.164, 8.073, 19.027], [5.743, 9.514, 20.301], [0.735, 4.152, 18.464], [4.06, 4.863, 12.785]]}, "notes_on_the_results": {"known_limit": "Where our DFT code holds a lanthanide's 4f shell in the core, it uses pslibrary's PAW files with an added f projector. That projector was set by agreement with VASP, so a repeat in VASP isn't wholly independent. "}, "run_times": ["melt and quench of 2 cells with the learned potential PET-MAD, 64 runs (170 atoms): 2,602 to 6,623 s each on 4 vCPUs (AMD EPYC, Intel Xeon).", "r²SCAN relaxation in our DFT code, 128 runs (170 atoms): 112 to 731 s each on 16 vCPUs (AMD EPYC, Intel Xeon).", "HSE06 single point in our DFT code, 4 runs (170 atoms): 587 to 910 s each on 16 vCPUs (AMD EPYC, Intel Xeon)."]}